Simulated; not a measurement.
{"material": "Sn on diamond(001)", "family": "contacts to diamond", "design": {"semiconductor": "diamond", "face": "(001)", "contact": "Sn", "termination": null}, "name": "Sn on diamond(001)", "semiconductor": "diamond", "semiconductor_face": "(001)", "contact": "Sn", "contact_structure": "white tin", "contact_space_group": "I4_1/amd", "spin": "none, so any magnetic order is left out", "terminating_element": null, "segregated_element": null, "method": "Periodic cells of alternating semiconductor and contact, each with two interfaces and its own orientation of the contact, which takes the strain. The learned potential PET-MAD chose each cell's endings and arrangement. Our DFT code then relaxed all but the semiconductor's middle in r²SCAN (PAW, 480 eV). A barrier joins r²SCAN's Fermi level to the bulk's HSE06 band edges through the electrostatic potential in that middle, with spin–orbit coupling in the valence edge. It and the interface energy are means of the cell's two interfaces. The interface energy is against the bulk semiconductor and the strained contact, whose strain energy is the learned potential's, at the chemical potentials given, which are in the middle of any range that is left free, and against the pure element for any added atoms. That with no reservoir has each cell at the potentials that favour it least, of those that the two crystals allow. A relaxation has settled once its forces are under 0.12 eV/Å and the next step promises under 0.03 eV, or once they are under 0.35 eV/Å and two steps have gained under 0.03 eV.", "check_against_measurements": {"summary": "This method failed its comparison with measurements on such contacts. Against published hole barriers of 38 contacts on bare or terminated diamond, it was 0.62 eV off (root mean square), and 0.31 eV too high on average. The difference between two contacts or terminations was 0.66 eV off, which ties with the 0.67 eV of predicting none. Compounds and interface energies are unchecked. That comparison came before terminated faces were made to keep their order, and a rerun of most of those cases was no better. The calculated gap is 5.30 eV, against a measured 5.47 (as quoted by Baumann and Nemanich, Journal of Applied Physics 83, 2072, 1998). So these values are this method's, and aren't known to be a real contact's.", "properties": {}}, "notes": ["with one cell, the barrier is that of the arrangement found, and another search could give a different one", "every interface is clean and at 0 K; the search lets the outer 3 to 4 Å of each crystal mix, which for a reactive metal can take up most or all of the contact, as that may be only 11 Å thick", "the search is short and can miss the lowest arrangement, and the barriers have no image lowering or band bending", "the k-mesh is shifted to leave out the zone's centre, so states at a band's very edge aren't sampled; a negative barrier means that the Fermi level lies in the band, and its size is rough", "VASP supplied the band edges' small steps from the k-mesh to the true extrema, and the spin–orbit shift"], "electron_barrier_eV": 4.49, "hole_barrier_eV": 0.8, "hse06_band_gap_eV": 5.3, "interface_energy_J_per_m2": 4.28, "interface_energy_with_no_reservoir_J_per_m2": 4.28, "values_are": "means over the cells", "cells_without_a_result": 0, "barrier_standard_error_eV": 0.14, "barrier_standard_error_is": "from the 0.14 eV by which such a contact's cells usually scatter", "chemical_potentials_against_the_elements_eV": {"C": 0.0, "Sn": 0.0}, "cells": [{"contact_face": "(101)", "contact_strains_percent": [2.2, -5.5], "area_angstrom2": 57.1, "formula": "C198Sn32", "electron_barrier_eV": 4.49, "hole_barrier_eV": 0.8, "interface_energy_J_per_m2": 4.28, "k_mesh": [6, 4, 1], "largest_force_eV_per_angstrom": 0.154, "relaxation_settled": true, "thickest_mixed_layer_angstrom": 0.0, "contact_atoms": 32, "contact_atoms_over_3.6_angstrom_from_the_semiconductors": 18, "structure_from_the_learned_potential": {"lattice_angstrom": [[2.518, 5.035, 0.0], [-10.071, 2.518, 0.0], [0.473, -1.667, 35.537]], "species": ["Sn", "Sn", "Sn", "Sn", "Sn", "Sn", "Sn", "Sn", "Sn", "Sn", "C", "C", "C", "C", "C", "C", "C", "C", "C", "C", "C", "C", "C", "C", "C", "C", "C", "C", "C", "C", "C", "C", "C", "C", "C", "C", "C", "C", "C", "C", "C", "C", "C", "C", "C", "C", "C", "C", "C", "C", "C", "C", "C", "C", "C", "C", "C", "C", "C", "C", "C", "C", "C", "C", "C", "C", "C", "C", "C", "C", "C", "C", "C", "C", "C", "C", "C", "C", "C", "C", "C", "C", "C", "C", "C", "C", "C", "C", "C", "C", "C", "C", "C", "C", "C", "C", "C", "C", "C", "C", "C", "C", "C", "C", "C", "C", "C", "C", "C", "C", "C", "C", "C", "C", "C", "C", "C", "C", "C", "C", "C", "C", "C", "C", "C", "C", "C", "C", "C", "C", "C", "C", "C", "C", "C", "C", "C", "C", "C", "C", "C", "C", "C", "C", "C", "C", "C", "C", "C", "C", "C", "C", "C", "C", "C", "C", "C", "C", "C", "C", "C", "C", "C", "C", "C", "C", "C", "C", "C", "C", "C", "C", "C", "C", "C", "C", "C", "C", "C", "C", "C", "C", "C", "C", "C", "C", "C", "C", "C", "C", "C", "C", "C", "C", "C", "C", "C", "C", "C", "C", "C", "C", "C", "C", "C", "C", "C", "C", "Sn", "Sn", "Sn", "Sn", "Sn", "Sn", "Sn", "Sn", "Sn", "Sn", "Sn", "Sn", "Sn", "Sn", "Sn", "Sn", "Sn", "Sn", "Sn", "Sn", "Sn", "Sn"], "cartesian_positions_angstrom": [[-2.846, 1.573, -15.046], [-8.723, 4.948, -14.772], [-4.505, 5.779, -15.049], [-5.097, 6.088, -12.092], [-2.468, 1.461, -12.082], [-0.013, 3.485, -12.053], [-7.525, 4.043, -12.041], [-2.537, 4.709, -11.461], [-5.008, 2.837, -11.451], [2.513, 5.033, -11.352], [-2.515, 6.289, -9.836], [-5.025, 5.792, -9.739], [0.002, 3.253, -9.746], [-7.553, 4.305, -9.748], [-2.524, 1.76, -9.738], [0.003, 1.645, -9.68], [-7.554, 5.914, -9.68], [-2.525, 3.358, -9.664], [-5.016, 4.195, -9.664], [-3.755, 6.239, -8.98], [-3.794, 1.312, -8.979], [-6.278, 6.208, -8.91], [-1.244, 3.67, -8.908], [-1.271, 1.35, -8.908], [-8.798, 3.876, -8.91], [-6.304, 3.886, -8.912], [1.246, 3.679, -8.909], [-3.772, 3.776, -8.855], [1.244, 5.034, -8.095], [-8.792, 2.521, -8.094], [-1.222, 5.022, -8.083], [-6.327, 2.531, -8.089], [-3.847, 2.524, -7.976], [-3.706, 5.028, -7.976], [-6.286, 5.044, -7.912], [1.258, 2.519, -7.906], [-1.264, 2.513, -7.908], [2.521, 5.036, -7.177], [-7.555, 2.524, -7.163], [0.009, 5.032, -7.162], [-2.482, 5.034, -7.126], [-5.072, 2.516, -7.126], [-5.011, 5.036, -7.088], [-2.544, 2.518, -7.089], [-7.548, 5.04, -7.06], [-0.003, 2.513, -7.057], [-5.026, 6.305, -6.234], [-2.518, 6.293, -6.233], [-7.552, 6.311, -6.225], [-7.554, 3.767, -6.217], [-2.527, 1.251, -6.234], [-0.002, 1.242, -6.224], [0.002, 3.788, -6.22], [-2.51, 3.778, -6.216], [-5.038, 3.773, -6.218], [-1.264, 1.246, -5.339], [-6.29, 6.307, -5.341], [-3.779, 1.258, -5.341], [-3.775, 6.297, -5.341], [1.26, 3.789, -5.335], [-6.294, 3.774, -5.33], [-8.813, 3.762, -5.334], [-1.254, 3.779, -5.331], [-3.775, 3.776, -5.334], [-6.296, 5.04, -4.45], [1.258, 2.517, -4.452], [-1.257, 2.515, -4.45], [1.257, 5.034, -4.444], [-3.78, 5.037, -4.45], [-3.773, 2.517, -4.449], [-1.263, 5.036, -4.448], [-8.81, 2.517, -4.444], [-6.29, 2.517, -4.447], [-7.553, 2.518, -3.561], [-7.553, 5.036, -3.561], [-5.036, 2.518, -3.561], [-5.036, 5.036, -3.561], [-2.518, 2.518, -3.561], [-2.518, 5.036, -3.561], [0.0, 0.0, -3.561], [0.0, 2.518, -3.561], [0.0, 5.036, -3.561], [-7.553, 3.777, -2.67], [-7.553, 6.294, -2.67], [-5.036, 3.777, -2.67], [-5.036, 6.294, -2.67], [-2.518, 3.777, -2.67], [-5.036, 1.259, -2.67], [0.0, 1.259, -2.67], [0.0, 3.777, -2.67], [-2.518, 1.259, -2.67], [-3.777, 6.294, -1.78], [-6.294, 3.777, -1.78], [-3.777, 1.259, -1.78], [-3.777, 3.777, -1.78], [-1.259, 1.259, -1.78], [-1.259, 3.777, -1.78], [-6.294, 6.294, -1.78], [-8.812, 3.777, -1.78], [1.259, 3.777, -1.78], [-6.294, 2.518, -0.89], [-6.294, 5.036, -0.89], [-3.777, 2.518, -0.89], [-3.777, 5.036, -0.89], [-1.259, 2.518, -0.89], [-1.259, 5.036, -0.89], [-8.812, 2.518, -0.89], [1.259, 2.518, -0.89], [1.259, 5.036, -0.89], [-2.518, 5.036, 0.0], [-5.036, 2.518, 0.0], [0.0, 5.036, 0.0], [-2.518, 2.518, 0.0], [0.0, 0.0, 0.0], [0.0, 2.518, 0.0], [-5.036, 5.036, 0.0], [-7.553, 2.518, 0.0], [-7.553, 5.036, 0.0], [-2.518, 6.294, 0.89], [-5.036, 3.777, 0.89], [-2.518, 1.259, 0.89], [-2.518, 3.777, 0.89], [0.0, 1.259, 0.89], [0.0, 3.777, 0.89], [-5.036, 6.294, 0.89], [-7.553, 3.777, 0.89], [-7.553, 6.294, 0.89], [-1.259, 3.777, 1.78], [-3.777, 1.259, 1.78], [1.259, 3.777, 1.78], [-1.259, 1.259, 1.78], [-6.294, 6.294, 1.78], [-8.812, 3.777, 1.78], [-3.777, 3.777, 1.78], [-3.777, 6.294, 1.78], [-6.294, 3.777, 1.78], [-1.259, 5.036, 2.67], [-3.777, 2.518, 2.67], [1.259, 5.036, 2.67], [-1.259, 2.518, 2.67], [-8.812, 2.518, 2.67], [1.259, 2.518, 2.67], [-3.777, 5.036, 2.67], [-6.294, 2.518, 2.67], [-6.294, 5.036, 2.67], [0.0, 2.518, 3.561], [0.0, 5.036, 3.561], [-7.553, 5.036, 3.561], [0.0, 0.0, 3.561], [-5.036, 5.036, 3.561], [-7.553, 2.518, 3.561], [-2.518, 2.518, 3.561], [-2.518, 5.036, 3.561], [-5.036, 2.518, 3.561], [-5.034, 1.264, 4.446], [-7.555, 6.29, 4.445], [-2.515, 1.272, 4.446], [-5.038, 3.775, 4.451], [0.005, 1.27, 4.452], [-5.036, 6.294, 4.446], [-2.521, 3.765, 4.454], [-0.001, 3.763, 4.448], [-7.553, 3.778, 4.454], [-3.774, 6.299, 5.332], [-3.773, 1.268, 5.332], [-6.298, 6.29, 5.332], [1.257, 3.764, 5.335], [-1.256, 1.274, 5.338], [-1.26, 3.763, 5.34], [-3.788, 3.768, 5.344], [-6.294, 3.78, 5.344], [-8.804, 3.784, 5.348], [1.26, 5.039, 6.172], [-1.264, 5.032, 6.173], [-3.802, 5.034, 6.199], [-8.788, 2.517, 6.202], [-6.258, 2.522, 6.238], [-6.327, 5.035, 6.242], [-3.773, 2.514, 6.274], [1.25, 2.52, 6.28], [-1.262, 2.517, 6.292], [-0.002, 5.035, 7.021], [-2.527, 5.028, 7.023], [0.005, 0.007, 7.024], [-7.483, 2.513, 7.089], [-5.104, 5.042, 7.092], [-7.587, 5.05, 7.198], [-5.0, 2.502, 7.2], [-2.54, 2.513, 7.211], [0.014, 2.519, 7.212], [-5.038, 6.296, 7.965], [-2.512, 6.184, 8.024], [-7.564, 6.403, 8.025], [0.011, 3.876, 8.025], [-2.528, 1.158, 8.026], [0.019, 1.169, 8.025], [-2.534, 3.866, 8.022], [-7.534, 3.723, 8.093], [-5.055, 3.831, 8.094], [-3.796, 5.879, 8.779], [-6.28, 6.713, 8.779], [-1.256, 0.874, 8.794], [-1.261, 4.161, 8.794], [-8.801, 3.273, 8.853], [-1.26, 5.77, 8.858], [-3.786, 4.281, 8.853], [1.258, 4.299, 8.863], [-6.294, 3.775, 8.951], [-1.252, 2.524, 10.47], [-6.272, 5.351, 10.569], [-6.327, 2.191, 10.57], [-3.806, 1.005, 11.137], [-8.862, 3.57, 11.19], [1.283, 4.054, 11.165], [-3.716, 3.987, 11.202], [-0.074, 5.161, 13.841], [-4.312, 4.325, 14.153], [-8.483, 3.503, 14.163], [-5.03, 1.534, 14.981], [-6.719, 5.772, 14.975], [-0.851, 2.401, 14.908], [-7.073, 2.623, 16.914], [1.265, 4.335, 16.882], [-2.874, 3.477, 16.847], [-1.263, 5.811, 17.718], [-5.462, 4.958, 17.782], [0.469, 1.58, 17.764], [-5.825, 1.863, 19.656], [-7.494, 6.053, 19.712], [-1.622, 2.674, 19.665]]}, "structure_relaxed_in_r2scan": {"lattice_angstrom": [[2.518, 5.035, 0.0], [-10.071, 2.518, 0.0], [0.387, -1.902, 35.482]], "species": ["Sn", "Sn", "Sn", "Sn", "Sn", "Sn", "Sn", "Sn", "Sn", "Sn", "C", "C", "C", "C", "C", "C", "C", "C", "C", "C", "C", "C", "C", "C", "C", "C", "C", "C", "C", "C", "C", "C", "C", "C", "C", "C", "C", "C", "C", "C", "C", "C", "C", "C", "C", "C", "C", "C", "C", "C", "C", "C", "C", "C", "C", "C", "C", "C", "C", "C", "C", "C", "C", "C", "C", "C", "C", "C", "C", "C", "C", "C", "C", "C", "C", "C", "C", "C", "C", "C", "C", "C", "C", "C", "C", "C", "C", "C", "C", "C", "C", "C", "C", "C", "C", "C", "C", "C", "C", "C", "C", "C", "C", "C", "C", "C", "C", "C", "C", "C", "C", "C", "C", "C", "C", "C", "C", "C", "C", "C", "C", "C", "C", "C", "C", "C", "C", "C", "C", "C", "C", "C", "C", "C", "C", "C", "C", "C", "C", "C", "C", "C", "C", "C", "C", "C", "C", "C", "C", "C", "C", "C", "C", "C", "C", "C", "C", "C", "C", "C", "C", "C", "C", "C", "C", "C", "C", "C", "C", "C", "C", "C", "C", "C", "C", "C", "C", "C", "C", "C", "C", "C", "C", "C", "C", "C", "C", "C", "C", "C", "C", "C", "C", "C", "C", "C", "C", "C", "C", "C", "C", "C", "C", "C", "C", "C", "C", "C", "Sn", "Sn", "Sn", "Sn", "Sn", "Sn", "Sn", "Sn", "Sn", "Sn", "Sn", "Sn", "Sn", "Sn", "Sn", "Sn", "Sn", "Sn", "Sn", "Sn", "Sn", "Sn"], "cartesian_positions_angstrom": [[-2.715, 1.741, -15.016], [-8.683, 5.016, -14.664], [-4.515, 5.947, -15.014], [-5.046, 6.026, -12.05], [-2.546, 1.499, -12.038], [0.027, 3.556, -12.058], [-7.552, 3.979, -12.024], [-2.508, 4.733, -11.438], [-5.053, 2.809, -11.434], [2.514, 5.034, -11.35], [-2.519, 6.292, -9.824], [-5.032, 5.802, -9.729], [0.007, 3.264, -9.755], [-7.556, 4.288, -9.754], [-2.523, 1.747, -9.732], [-0.005, 1.64, -9.684], [-7.546, 5.916, -9.683], [-2.524, 3.348, -9.676], [-5.03, 4.206, -9.675], [-3.761, 6.238, -8.966], [-3.794, 1.311, -8.966], [-6.281, 6.214, -8.907], [-1.245, 3.674, -8.92], [-1.271, 1.339, -8.91], [-8.803, 3.869, -8.916], [-6.307, 3.877, -8.916], [1.251, 3.686, -8.916], [-3.777, 3.776, -8.868], [1.243, 5.032, -8.101], [-8.796, 2.522, -8.1], [-1.227, 5.022, -8.093], [-6.327, 2.527, -8.092], [-3.841, 2.524, -7.985], [-3.712, 5.026, -7.984], [-6.29, 5.041, -7.917], [1.258, 2.517, -7.918], [-1.265, 2.511, -7.918], [2.518, 5.035, -7.183], [-7.559, 2.522, -7.169], [0.005, 5.03, -7.17], [-2.482, 5.034, -7.133], [-5.07, 2.517, -7.133], [-5.014, 5.031, -7.092], [-2.541, 2.52, -7.092], [-7.552, 5.04, -7.066], [-0.002, 2.514, -7.066], [-5.025, 6.303, -6.24], [-2.518, 6.293, -6.24], [-7.55, 6.311, -6.232], [-7.553, 3.766, -6.226], [-2.527, 1.249, -6.24], [-0.001, 1.242, -6.233], [0.002, 3.787, -6.226], [-2.513, 3.78, -6.222], [-5.039, 3.771, -6.222], [-1.261, 1.247, -5.345], [-6.29, 6.305, -5.344], [-3.779, 1.257, -5.344], [-3.774, 6.295, -5.343], [1.262, 3.79, -5.34], [-6.295, 3.77, -5.336], [-8.813, 3.763, -5.34], [-1.257, 3.782, -5.336], [-3.776, 3.776, -5.337], [-6.296, 5.036, -4.454], [1.259, 2.518, -4.455], [-1.257, 2.516, -4.454], [1.257, 5.036, -4.448], [-3.779, 5.035, -4.451], [-3.773, 2.517, -4.452], [-1.263, 5.037, -4.449], [-8.81, 2.517, -4.447], [-6.291, 2.516, -4.449], [-7.553, 2.518, -3.561], [-7.553, 5.036, -3.561], [-5.036, 2.518, -3.561], [-5.036, 5.036, -3.561], [-2.518, 2.518, -3.561], [-2.518, 5.036, -3.561], [0.0, 0.0, -3.561], [0.0, 2.518, -3.561], [0.0, 5.036, -3.561], [-7.553, 3.777, -2.67], [-7.553, 6.294, -2.67], [-5.036, 3.777, -2.67], [-5.036, 6.294, -2.67], [-2.518, 3.777, -2.67], [-5.036, 1.259, -2.67], [0.0, 1.259, -2.67], [0.0, 3.777, -2.67], [-2.518, 1.259, -2.67], [-3.777, 6.294, -1.78], [-6.294, 3.777, -1.78], [-3.777, 1.259, -1.78], [-3.777, 3.777, -1.78], [-1.259, 1.259, -1.78], [-1.259, 3.777, -1.78], [-6.294, 6.294, -1.78], [-8.812, 3.777, -1.78], [1.259, 3.777, -1.78], [-6.294, 2.518, -0.89], [-6.294, 5.036, -0.89], [-3.777, 2.518, -0.89], [-3.777, 5.036, -0.89], [-1.259, 2.518, -0.89], [-1.259, 5.036, -0.89], [-8.812, 2.518, -0.89], [1.259, 2.518, -0.89], [1.259, 5.036, -0.89], [-2.518, 5.036, 0.0], [-5.036, 2.518, 0.0], [0.0, 5.036, 0.0], [-2.518, 2.518, 0.0], [0.0, 0.0, 0.0], [0.0, 2.518, 0.0], [-5.036, 5.036, 0.0], [-7.553, 2.518, 0.0], [-7.553, 5.036, 0.0], [-2.518, 6.294, 0.89], [-5.036, 3.777, 0.89], [-2.518, 1.259, 0.89], [-2.518, 3.777, 0.89], [0.0, 1.259, 0.89], [0.0, 3.777, 0.89], [-5.036, 6.294, 0.89], [-7.553, 3.777, 0.89], [-7.553, 6.294, 0.89], [-1.259, 3.777, 1.78], [-3.777, 1.259, 1.78], [1.259, 3.777, 1.78], [-1.259, 1.259, 1.78], [-6.294, 6.294, 1.78], [-8.812, 3.777, 1.78], [-3.777, 3.777, 1.78], [-3.777, 6.294, 1.78], [-6.294, 3.777, 1.78], [-1.259, 5.036, 2.67], [-3.777, 2.518, 2.67], [1.259, 5.036, 2.67], [-1.259, 2.518, 2.67], [-8.812, 2.518, 2.67], [1.259, 2.518, 2.67], [-3.777, 5.036, 2.67], [-6.294, 2.518, 2.67], [-6.294, 5.036, 2.67], [0.0, 2.518, 3.561], [0.0, 5.036, 3.561], [-7.553, 5.036, 3.561], [0.0, 0.0, 3.561], [-5.036, 5.036, 3.561], [-7.553, 2.518, 3.561], [-2.518, 2.518, 3.561], [-2.518, 5.036, 3.561], [-5.036, 2.518, 3.561], [-5.034, 1.264, 4.444], [-7.554, 6.29, 4.445], [-2.516, 1.272, 4.448], [-5.038, 3.775, 4.454], [0.002, 1.269, 4.454], [-5.036, 6.294, 4.446], [-2.521, 3.766, 4.454], [-0.0, 3.764, 4.447], [-7.551, 3.778, 4.454], [-3.772, 6.299, 5.331], [-3.776, 1.268, 5.335], [-6.298, 6.294, 5.332], [1.258, 3.768, 5.336], [-1.258, 1.275, 5.342], [-1.259, 3.76, 5.34], [-3.785, 3.768, 5.349], [-6.294, 3.778, 5.351], [-8.804, 3.788, 5.35], [1.262, 5.041, 6.175], [-1.26, 5.03, 6.175], [-3.798, 5.039, 6.202], [-8.79, 2.517, 6.203], [-6.259, 2.517, 6.242], [-6.33, 5.039, 6.242], [-3.771, 2.513, 6.277], [1.254, 2.525, 6.28], [-1.261, 2.518, 6.292], [0.002, 5.037, 7.027], [-2.521, 5.034, 7.027], [0.005, 0.006, 7.028], [-7.488, 2.512, 7.094], [-5.1, 5.045, 7.095], [-7.585, 5.051, 7.202], [-5.002, 2.508, 7.201], [-2.534, 2.516, 7.211], [0.015, 2.522, 7.209], [-5.034, 6.297, 7.979], [-2.504, 6.195, 8.028], [-7.568, 6.398, 8.032], [0.008, 3.869, 8.026], [-2.522, 1.168, 8.025], [0.012, 1.18, 8.018], [-2.529, 3.86, 8.017], [-7.537, 3.726, 8.075], [-5.052, 3.831, 8.078], [-3.782, 5.868, 8.784], [-6.288, 6.724, 8.784], [-1.252, 0.88, 8.794], [-1.265, 4.16, 8.794], [-8.808, 3.29, 8.839], [-1.252, 5.788, 8.86], [-3.78, 4.272, 8.835], [1.252, 4.292, 8.867], [-6.296, 3.781, 8.934], [-1.247, 2.525, 10.459], [-6.295, 5.338, 10.547], [-6.27, 2.226, 10.546], [-3.77, 1.055, 11.133], [-8.777, 3.532, 11.147], [1.242, 3.994, 11.164], [-3.757, 4.04, 11.153], [-0.049, 5.14, 13.762], [-4.216, 4.213, 14.121], [-8.541, 3.371, 14.13], [-4.953, 1.402, 15.152], [-6.634, 5.564, 15.063], [-0.754, 2.38, 15.036], [-7.141, 2.566, 16.844], [1.245, 4.269, 16.791], [-2.916, 3.44, 16.81], [-1.202, 5.692, 17.736], [-5.423, 4.818, 17.781], [0.491, 1.472, 17.821], [-5.907, 1.822, 19.431], [-7.584, 5.887, 19.556], [-1.713, 2.686, 19.526]]}}], "run_times": ["structure search with the learned potential PET-MAD (230 atoms): 1,780 s on 16 vCPUs (AMD EPYC).", "r²SCAN relaxation in our DFT code (230 atoms): 284 s on 16 vCPUs (AMD EPYC).", "r²SCAN single point in our DFT code (230 atoms): 939 s on 16 vCPUs (AMD EPYC)."]}